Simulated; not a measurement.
{"formula": "Fe4OF7", "space_group": "Cmc2_1", "property": "band gap and magnetic moments under pressure", "method": {"name": "r²SCAN+U (U = 2.5 eV on Fe), from cells of slightly less and more volume with the shape and atoms relaxed, at 0 K", "program": "dft", "known_error": "In our tests of r²SCAN on nine mostly stiff crystals without moments, the gap's dE/d ln V was on average 1.0 eV from the measured one and its dE/dP 7 meV per GPa, though a soft crystal's error per GPa can be many times that, and those tests say nothing of a magnet's slopes."}, "notes": ["The remaining notes are on the crystal's structure and ground state.", "In our tests on five chlorides and bromides, the gap in r²SCAN with a U was up to 1.5 eV too narrow. We have tested no fluoride, whose gap may be several eV too narrow.", "r²SCAN+U can choose the wrong magnetic order, or give one to a crystal that really has none."], "caution": "Some of these results are doubtful; see the notes after them.", "values": {"gap_slope_with_pressure_meV_per_GPa": -16.8, "gap_slope_with_log_volume_eV": 1.86, "least_direct_gap_slope_with_log_volume_eV": 0.74, "log_moment_slope_with_log_volume": 0.09, "hydrostatic_bulk_modulus_GPa": 111}, "structure": {"cell": {"a": 6.366, "b": 13.744, "c": 6.589}, "sites": [["Fe", "4a", 0, 0.1251, 0], ["Fe", "4a", 0, 0.3736, 0.4618], ["Fe", "8b", 0.2383, 0.1246, 0.4605], ["O", "4a", 0, 0.1279, 0.2767], ["F", "4a", 0, 0.1259, 0.6917], ["F", "4a", 0, 0.3774, 0.1559], ["F", "4a", 0, 0.3779, 0.7622], ["F", "8b", 0.2357, 0.2209, 0.9696], ["F", "8b", 0.2386, 0.0305, 0.9707]], "relaxed_in": "r²SCAN+U (U = 2.5 eV on Fe)", "starting_structure": "a calculated one from the Alexandria database"}, "ground_state": {"method": "r²SCAN+U", "program": "dft", "energy_above_hull_meV_per_atom": 29, "band_gap_eV": 1.21, "magnetic_order": "ferrimagnetic"}, "notes_on_the_results": {"notes": ["With 2% less and more volume (steps of 0.02 in ln V), and the shape and atoms relaxed, in the same magnetic order, the pressure changes by +2.33 and −2.10 GPa, which is a bulk modulus of 111 GPa. Each 1% of volume changes a by 0.20%, b by 0.48% and c by 0.32%.", "The r²SCAN+U gap changes by −36 meV when squeezed and by +39 meV when stretched, so dE/d ln V is 1.86 eV and dE/dP is −16.8 meV per GPa.", "The least direct gap changes by −15 meV when squeezed and by +15 meV when stretched, so its dE/d ln V is 0.74 eV and its dE/dP is −6.7 meV per GPa.", "The integral of the spin density's size, which is 1.35 μB per atom, changes by −0.18% when squeezed and by +0.18% when stretched, so d ln m/d ln V is 0.09. The net moment doesn't change.", "A slope of under 1 eV in the volume is within the method's error, so even its sign is unsure."]}, "run_times": {"this_property": ["r²SCAN+U relaxation in a fixed cell, 6 runs (24 atoms, 144 k-points, spin-polarised): from 59 s (2 steps) to 2.5 min (5 steps) on 16 vCPUs, summing to 11 min.", "r²SCAN+U single point with band energies, 3 runs (24 atoms, 144 k-points, spin-polarised): from 43 s to 67 s (both of those: bands at 37 k-points) on 16 vCPUs (AMD EPYC), summing to 2.5 min.", "Together these used 3.7 vCPU-hours."]}}